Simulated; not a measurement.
{"formula": "SrGeO3", "space_group": "Pm-3m", "property": "orbital make-up of the electronic states", "method": {"name": "r²SCAN, with Löwdin's projections of the states", "program": "our DFT code", "known_error": "In our tests on 61 crystals, our DFT code and VASP agreed within 0.05 eV on a centre and 1 point on a share nine times in ten, but another choice of orbitals often changes a share by 10 to 60% of itself, and typically moves a centre by 0.1 eV, or by 0.3 for an early metal's d and 0.7 for a metal's p."}, "notes": ["Our DFT code projects the states on free atoms' orbitals, made orthogonal by Löwdin's method, and our own script averages over energy, so counts and shares are approximate.", "A shell's centre is the mean energy of the middle 80% of its filled states, over all its element's atoms, and its marks are the means around their 10% and 90% points. Its count includes its share of the bonds, so a formally empty shell has one too.", "What a shell has below the lowest energy that is counted, as in the 2s bands of N, O and F, is left out, so its count can be short.", "Energies are from the valence-band top, and states are counted down to −12 eV, or −17 for Ge 4s. A shell may have gaps between its marks, so its centre is a mean and needn't be a level. Weight in a distant band can pull a mark far out, and the centre too.", "The shares of the highest filled and the lowest empty state are means over any states that are degenerate with them. Those within 0.3 eV can differ, since a flatter band nearby can outweigh that state.", "The rest of the states lies in shells that aren't named, such as most elements' outer s, or in no orbital, as between the atoms. Most metals' empty p shells aren't projected on, so their neighbours' counts and shares take in part of that weight.", "The empty d shell of Sr is projected on for the shares, and not for the counts.", "The d shell of Sr is wide enough to take in part of the neighbours' states, so its weight in the filled states can be too high.", "The remaining notes are on the crystal's structure and ground state.", "The measured crystal that matches it was made under high pressure, and may be only metastable at normal pressure.", "A real form can lie above another if it is made at high pressure or temperature. DFT can also misrank two forms, as r²SCAN puts rutile above anatase, and hcp Co above bcc."], "caution": "The crystal's structure or ground state is in some doubt; see the notes after the results.", "structure": {"cell": {"a": 3.803}, "sites": [["Sr", "1a", 0, 0, 0], ["Ge", "1b", 0.5, 0.5, 0.5], ["O", "3c", 0, 0.5, 0.5]], "relaxed_in": "r²SCAN", "starting_structure": "a calculated one from the Open Quantum Materials Database"}, "values": {"filled_shells": {"Ge 4s": {"electrons_per_atom": 0.6, "centre_eV": -8.5, "lower_mark_eV": -10.3, "upper_mark_eV": -5.5}, "Ge 4p": {"electrons_per_atom": 1.0, "centre_eV": -5.28, "lower_mark_eV": -7.8, "upper_mark_eV": -2.7}, "O 2p": {"electrons_per_atom": 5.2, "centre_eV": -2.43, "lower_mark_eV": -6.2, "upper_mark_eV": -0.7}}, "shares_within_0.3_eV_of_the_valence_band_top_percent": {"O 2p": 98, "Sr 4d": 1, "the rest": 1}, "shares_within_0.3_eV_of_the_conduction_band_bottom_percent": {"Ge 4s": 71, "O 2p": 6, "Ge 4p": 1, "the rest": 22}, "shares_of_the_highest_filled_state_percent": {"O 2p": 99, "the rest": 1}, "shares_of_the_lowest_empty_state_percent": {"Ge 4s": 75, "the rest": 25}}, "ground_state": {"method": "r²SCAN", "program": "our DFT code", "energy_above_hull_meV_per_atom": 84, "magnetic_order": "none"}, "notes_on_the_results": {"notes": ["The remaining notes are on the crystal's structure and ground state.", "The crystal's relaxation began in space group Pnma with 20 atoms in the primitive cell, and ended within 0.03 Å of the higher symmetry of space group Pm-3m.", "The crystal lies 84 meV per atom above another structure of this formula, a measured one (COD 1530475) in space group P-1.", "At its size, the gap in r²SCAN is typically 20 to 40% too narrow, by our tests, and can be under half the real one."]}, "run_times": {"this_property": ["Our DFT code, r²SCAN single point with density of states, 2 runs (5 atoms, 8×8×8 k-mesh, 15×15×15 k-mesh for the density of states): 9 s each on 4 vCPUs (Intel Xeon).", "Of these, the runs added for the analysis of the shells (methods run: r²SCAN) used 36 vCPU-seconds.", "Of these, the runs added for the analysis of the band edges (methods run: r²SCAN) used 36 vCPU-seconds.", "A calculation may also rest on runs that weren't added for it."]}}